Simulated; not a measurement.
{"film": "amorphous In–Sn–Zn oxide (In:Sn:Zn = 1:1:1)", "defect": "one added H", "series": "Added H atoms in amorphous In–Sn–Zn oxide (In:Sn:Zn = 1:1:1), from site to site", "method": "Plane-wave PAW DFT in our DFT code, at the one k-point (¼, ¼, ¼) and at the film's own fixed lattice. r²SCAN found the structures, with the middle of a smooth cutoff at 330 eV in the searches and then at 540 eV. HSE06, DD-PBE0 and HISS are single points at those structures, at 510 eV. DD-PBE0 has 1/ε∞ = 0.256 of exact exchange, by the film's calculated ε∞, and HISS is a double range-separated hybrid. An even number of electrons was relaxed without spin, and then tested for a lower magnetic state in r²SCAN, but in the hybrids only at saddles with a narrow gap. \"HSE06, relaxed\" is no single point, but has each structure converged again in HSE06. At each charge DFT relaxed starting structures about the site, and for a full shell that stayed there a learned potential proposed more. The lowest form at the site was taken, which needn't be the lowest in the cell. Where hops were searched, it then settled, step by step, into any lower minimum that it reaches with its electrons kept, either over less than 0.2 eV or, if that minimum is no hop away, by a way no higher than its lowest hop. Values are for the settled form unless they say otherwise. H was searched throughout one sphere, of radius 3.5 Å about an O, so its forms lie at different places. At +1 it's a hydroxyl. At −1 it was searched as H⁻ on metal, and separately as a hydroxyl beside two electrons that metals trap within 4.2 Å of the H, and a level takes the lower of those in each method unless it says otherwise. That second search mostly began by drawing two metals together as the O between them made way, or by making room for a lone pair on any Sn, Sb or Ge. It had no learned potential, hops or settling, so how fast its form arises is unknown, and charge 0 wasn't started from it. A formation energy has the Fermi level at the conduction edge, counts O from ½O₂ and H from ½H₂ at rest, and has Kumagai and Oba's correction for a charge's images. A level (q/q′) is the Fermi level at which those charges tie. Levels are counted from the same method's conduction edge in the perfect cell, with its atoms at rest, so a negative one is in the gap and a positive one in the band. That edge is at Γ, from a 2×2×2 mesh. Electrons that spread over more than a quarter of the atoms are the band's, and give no value. Atoms' shares and charges, lengths and harmonic wavenumbers are r²SCAN's. A free energy adds the ideal gas and three modes for each atom that comes or goes, and no other change in the film's vibrations or edges. To see whether the glass itself had relaxed, each full shell's form was undone, with any missing O put back in the best of up to 25 holes. A form one hop away wasn't, and may include such a gain. It's the end of one of the lowest few hops, and others may end lower. A metal counts as bonded to O and to H within 2.65 and 2.45 Å for In, 2.6 and 2.35 Å for Sn and 2.5 and 2.25 Å for Zn. A bond to O is broken or made if it passes that by 0.15 Å on both sides. Coordinates are in Å from the O, the vacant site, the H or the middle of two H.", "film's_making": "The film is modelled by 6 cubic and periodic cells of 150 atoms, with no surface and no hydrogen of their own. They're fully oxidised (In at +3, Sn at +4, Zn at +2), so no cation dopes them, and they have no carriers. A learned potential cooled each from a melt, at 30 K/ps from 1,900 to 700 K, at no pressure. Its cations began mixed at random, and cells so small can't show whether they would separate. 1 more of this film's cells was dropped for beginning to crystallise. r²SCAN relaxed the cells to zero pressure, though a cube keeps a shear stress, mostly of 1 to 2 GPa, and aged them: it put a vacancy (neutral, and +2) or a proton at each O, or a hydride beside each metal atom, relaxed, undid that and relaxed again, and kept forms that were over 0.04 eV lower with no O–O or metal–metal bond. A wider search can still find lower ones. A sputtered or ALD film isn't made so, and its structure may differ.", "known_errors": "A random sample of defects was repeated, across some tens of amorphous oxides of In or Sn with various other cations. At the same structures, 34 r²SCAN levels differed in VASP by 0.03 eV, and 70 formation energies by 0.05 (root mean squares; 2 and 4% of the gap). From each method's conduction edge, 136 levels lay on average 0.53 eV higher in r²SCAN than in the RPA with G₀W₀'s edge, and 0.38 higher in HSE06 (20 and 14% of G₀W₀'s gap). DD-PBE0's and HISS's differed from the RPA's by 2 and 4% of it (root mean squares), though their gaps are 19 and 23% wider. None of those was a one-electron level, or that of a hydroxyl's own search. At 16 sites in ten oxides with other cations than In, Ga and Zn, about 50% more starts were added to r²SCAN's search for a hydroxyl at −1. Fourteen kept their energy within 0.05 eV. One came out 0.09 eV higher, and one 0.74 lower, which lowers its level by about a third of r²SCAN's gap. The following tests are of the same methods in amorphous In–Ga–Zn oxides. At 34 sites r²SCAN's search was repeated with twice the effort and another seed. Of their 60 forms, 49 kept their energy within 0.05 eV. Seven came out lower, by up to 0.4 eV (about 30% of r²SCAN's gap), and four higher, by up to 0.75. Forms in five compositions were relaxed again in cells eight times as large, in r²SCAN at the lower cutoff and with no new search. Some bare vacancies then gave their electrons to the band, and fell by 0.4 to 1.5 eV (30% of r²SCAN's gap or more), so the small cell can hold forms that a film wouldn't. They were all three neutral ones whose filled level lay within 0.3 eV of the conduction edge, three of 13 from there to 0.7, and seven of nine at +1 within 0.6, but none of 13 deeper forms. With electrons kept at the defect, 39 levels moved by 0.05 eV (root mean square; 4% of that gap), and 81 formation energies by 0.06, but 20 others, in which more than five atoms move over 0.5 Å, by 0.18 (15%). Those tests were made before the hydroxyl was searched at −1. With about twice the starts its energy stayed within 0.05 eV at 17 of 24 sites, fell at six, by up to 0.3 eV (about 25% of r²SCAN's gap), and rose at one, by 0.4. A site then also starts from the whole cell's other minima, which lowered about one in eight, by a median of 0.3 eV and up to 1.2. Others may be missed by as much. In cells eight times as large, 20 forms with two electrons trapped beside one H were relaxed again too. Five of the nine whose filled level lay over r²SCAN's conduction edge or within 0.3 eV of it gave them to the band, but none of 11 deeper ones. With their electrons kept, their levels moved by 0.05 eV (root mean square; 3% of r²SCAN's gap). With the hydroxyl, 13 r²SCAN levels differed in VASP by 0.02 eV (2% of the gap), and 11 lay on average 0.57 eV over the RPA's, HSE06's 0.36 over, DD-PBE0's 0.04 under and HISS's 0.06 over (19, 12, 1 and 2% of G₀W₀'s gap). The correction for images puts its whole charge at the H, which by a model of two point charges lowers its level by about 0.02 eV.", "lab_check": "Nothing that this method gives for defects in this film has been checked against measurements. Against six measured amorphous oxides with Sn or Mg, HSE06's gaps were on average 31% too narrow, and HISS's and DD-PBE0's 12 and 15% off (root mean squares). What follows is of the same method in oxides of In, Ga and Zn alone. We found no measured thermodynamic level or formation energy of this defect in an amorphous film, so those and their trends with composition are unchecked. r²SCAN and HSE06 make H a shallow donor in crystalline ZnO, In₂O₃ and β-Ga₂O₃, as H or muonium is observed to be, while DD-PBE0 and HISS put its (+1/−1) level 0.3 eV under β-Ga₂O₃'s conduction edge. In dense amorphous InGaZnO₄ each method makes the lowest H⁺ stabler than the lowest H⁻ up to the conduction edge, in all eight cells, and in HSE06 no neutral atom was stable at any of 58 sites, as measured carriers and muons imply. A hydroxyl beside two trapped electrons, which was searched after that check, is stabler than the cell's lowest H⁺ at the edge in one of them in DD-PBE0 and HISS, and in none in r²SCAN or HSE06. With no bar set, H⁻'s filled level there (at the 50 or so sites where it stood out from the valence band) was on average 27% shallower in HSE06 than a measured state that grows with H but may be OH's, and 3 to 6% deeper in HISS and DD-PBE0. Five of hydrogen's harmonic wavenumbers in crystalline ZnO and In₂O₃ were 5.3% from measured ones in r²SCAN (root mean square, with the stretches' anharmonicity taken out), which just misses our bar of 5%. HSE06's gap of amorphous InGaZnO₄ is 21% under measured ones, and DD-PBE0's and HISS's are 8 to 9% over.", "cell": {"atoms": "In20 Sn20 Zn20 O90", "side_Å": 12.47, "film's_density_g/cm³": 6.49}, "site": "cell 5, site 131, an O that was chosen at random, apart from its cell's others", "cell's_gap_eV": {"r²SCAN": 1.17, "HSE06": 2.24, "DD-PBE0": 2.99, "HISS": 3.19, "HSE06, relaxed": 2.33}, "calculated_static_permittivity_in_the_correction": 15.0, "charges": [{"charge": "+1", "starting_structures": "57, of which 15 went to another place or bonding", "hydrogen_is": "a hydroxyl", "hydrogen": [{"nearest_O_Å": 0.968, "next_O_Å": 2.51, "between_those_O_Å": 2.79, "nearest_O's_metals": "Zn at 2.09 Å (5 O), Sn at 2.17 Å (6 O), In at 2.24 Å (5 O)", "Bader_charge_e": 0.58}], "from_the_chosen_site_Å": 3.4, "film's_change": {"furthest_move": "In by 1.22 Å", "move_over_0.5_Å": "3 In and 4 O", "bonds_broken": "3 In–O", "bonds_made": "5 In–O and 1 Zn–O"}, "atoms_within_3.5_Å_xyz": "H 0.00 0.00 0.00; O 0.35 0.35 0.83; O 2.11 0.19 -1.34; O -0.30 -2.10 -1.36; Zn 2.41 0.61 0.56; O -1.40 0.68 -2.10; Sn -0.16 2.44 1.09; In -0.84 -0.38 2.58; In 0.25 -0.60 -2.67; O -0.67 -2.19 1.58; O -2.10 1.66 0.89; O 0.22 2.74 -0.90; In 0.84 -2.90 0.31; In -2.93 0.77 -0.81; O -0.42 1.66 3.00", "H's_wavenumbers_cm⁻¹": [3710, 805, 725], "formation_energy_eV": {"r²SCAN": -1.31, "HSE06": -1.15, "DD-PBE0": -0.83, "HISS": -0.82, "HSE06, relaxed": -1.11}, "of_which_the_images'_correction_in_r²SCAN_eV": 0.08}, {"charge": "0", "searched_without": "any start from the hydroxyl beside trapped electrons, which with one electron may be a form too, and the lowest", "starting_structures": "2, of which 1 gave electrons to the conduction band", "hydrogen_is": "H on metal", "hydrogen": [{"nearest_O_Å": 2.317, "its_metals": "Zn at 1.72 Å (3 O), In at 2.45 Å (5 O)", "Bader_charge_e": -0.16}], "from_the_chosen_site_Å": 4.47, "film's_change": {"furthest_move": "Zn by 0.30 Å"}, "formation_energy_eV": {"r²SCAN": 1.9, "HSE06": 2.22, "DD-PBE0": 2.23, "HISS": 2.34}}, {"charge": "−1", "searched_as": "H⁻ on metal", "starting_structures": "45, of which 7 went to another place or bonding and 18 gave electrons to the conduction band", "hydrogen_is": "H on metal", "hydrogen": [{"nearest_O_Å": 2.832, "its_metals": "Zn at 1.64 Å (3 O), In at 1.85 Å (4 O)", "Bader_charge_e": -0.42}], "from_the_chosen_site_Å": 4.33, "film's_change": {"furthest_move": "O by 1.33 Å", "move_over_0.5_Å": "2 O", "bonds_broken": "1 In–O", "bonds_made": "1 In–O"}, "atoms_within_3.5_Å_xyz": "H 0.00 0.00 0.00; Zn -0.13 0.62 -1.51; In 0.43 -1.77 0.30; O 2.29 -1.12 1.23; O -1.70 -2.29 0.05; O 0.27 1.89 2.12; O -0.38 2.53 -1.28; O -0.04 -1.69 2.35; O 1.40 -0.03 -2.55; O -1.70 0.16 -2.53; O -2.36 -0.11 2.24; O -0.26 -2.43 -2.25; Zn -2.72 1.55 1.26; In 0.28 3.36 0.59; Sn -0.69 0.01 3.38", "H's_wavenumbers_cm⁻¹": [1688, 1033, 516], "formation_energy_eV": {"r²SCAN": 0.69, "HSE06": 0.59, "DD-PBE0": 0.25, "HISS": 0.15, "HSE06, relaxed": 0.51}, "of_which_the_images'_correction_in_r²SCAN_eV": 0.09, "to_add_for_a_free_energy_eV": {"for its H, against 0.05 bar of H₂": {"100 °C": 0.31}}}, {"charge": "−1", "searched_as": "a hydroxyl beside two trapped electrons", "starting_structures": "131, of which 102 gave electrons to the conduction band, 8 went to another place or bonding and 5 trapped their charge elsewhere in the film", "hydrogen_is": "a hydroxyl", "hydrogen": [{"nearest_O_Å": 0.969, "next_O_Å": 2.44, "between_those_O_Å": 3.31, "nearest_O's_metals": "Zn at 2.14 Å (5 O), Sn at 2.19 Å (6 O), In at 2.24 Å (6 O)", "Bader_charge_e": 0.58}], "trapped_electrons": {"of_the_highest_filled_level": "In with 4 O has 21% (and gains 0.71 e), In with 4 O has 15% (and gains 0.37 e)", "closest_of_those_metals": "In–In at 3.03 Å, against 3.81 in the perfect film"}, "from_the_chosen_site_Å": 3.36, "film's_change": {"furthest_move": "O by 3.31 Å", "move_over_0.5_Å": "8 O, 3 In and 1 Sn", "bonds_broken": "6 In–O, 2 Sn–O and 1 Zn–O", "bonds_made": "6 In–O, 2 Sn–O and 2 Zn–O"}, "atoms_within_3.5_Å_xyz": "H 0.00 0.00 0.00; O 0.40 0.24 0.85; O -1.28 0.63 -1.97; O -0.19 -2.18 -1.27; O 2.19 0.06 -1.31; Zn 2.51 0.43 0.59; Sn 0.06 2.39 1.16; In -0.93 -0.50 2.51; In 0.27 -0.68 -2.63; O 0.54 2.62 -0.86; O -1.85 2.04 0.73; O -2.76 -0.52 0.88; O -0.46 -2.42 1.82; In -2.89 0.93 -0.73; In 0.94 -3.01 0.42; O -0.34 1.55 3.02", "H's_wavenumbers_cm⁻¹": [3682, 821, 748], "trapped_electrons'_Kohn–Sham_level_eV": {"r²SCAN": -0.39, "HSE06": -0.96, "DD-PBE0": -1.66, "HISS": -1.48, "HSE06, relaxed": -1.08}, "formation_energy_eV": {"r²SCAN": 0.78, "HSE06": 0.57, "DD-PBE0": 0.24, "HISS": 0.26, "HSE06, relaxed": 0.52}, "of_which_the_images'_correction_in_r²SCAN_eV": 0.08, "relaxed_at_+1,_in_r²SCAN_at_the_lower_cutoff": {"over_the_form_given_at_+1_eV": 1.21, "film's_furthest_atom_from_its_first_place_Å": 3.59}}], "level_(+1/−1)_from_the_conduction_edge_eV": {"r²SCAN": 1.0, "HSE06": 0.86, "DD-PBE0": 0.53, "HISS": 0.49, "HSE06, relaxed": 0.81}, "that_level_with_each_form_at_−1_eV": {"searched as H⁻ on metal": {"r²SCAN": 1.0, "HSE06": 0.87, "DD-PBE0": 0.54, "HISS": 0.49, "HSE06, relaxed": 0.81}, "searched as a hydroxyl beside two trapped electrons": {"r²SCAN": 1.05, "HSE06": 0.86, "DD-PBE0": 0.53, "HISS": 0.54, "HSE06, relaxed": 0.82}}, "stable_charge_at_the_conduction_edge,_before_any_hop": {"r²SCAN": "+1", "HSE06": "+1", "DD-PBE0": "+1", "HISS": "+1", "HSE06, relaxed": "+1"}, "those_methods_agree_on_it": true, "notes": ["At charge 0, in relaxed HSE06, the electrons lie in the conduction band, so there is no value.", "At charge 0, the program warns of gap_may_close in relaxed HSE06.", "At charge 0, relaxing in HSE06 led to another structure, with a move of 1.5 Å, so that has no value.", "In the first form at −1, it settled outside the places or the bonding that were searched, and the values are for where it went.", "In the first form at −1, the film doesn't go back once the defect is undone, but in r²SCAN stays 0.48 eV over where it began.", "In the second form at −1, the film doesn't go back once the defect is undone, but in r²SCAN stays 0.93 eV over where it began."], "note_on_the_runs": "A run of rough relaxations has up to four, with the time of all and the steps of the longest.", "run_times": ["rough r²SCAN relaxations of a search, in our DFT code, 68 runs (150 to 151 atoms): 109 to 2,675 s each on 4 vCPUs (AMD EPYC, Intel Xeon).", "relaxations with a learned potential, and not DFT, 2 runs (151 atoms): 6 to 8 s each on one shared H100.", "r²SCAN relaxation and single point, in our DFT code, 8 runs (150 to 151 atoms): 160 to 259 s each on 8 vCPUs (AMD EPYC, Intel Xeon).", "single points in HSE06, DD-PBE0, HISS, with the search for lower states, in our DFT code (151 atoms): 808 s on 16 vCPUs (AMD EPYC).", "HSE06 relaxation and single point, in our DFT code, 5 runs (150 to 151 atoms): 22 to 52 s each on one H100.", "r²SCAN force constants by finite differences, in our DFT code, 3 runs (151 atoms): 193 to 404 s each on 8 vCPUs (AMD EPYC).", "single points in HSE06, DD-PBE0, HISS, with the search for lower states, in our DFT code, 4 runs (150 to 151 atoms): 36 to 98 s each on one H100.", "the molecule H₂ in each method, in our DFT code (2 atoms): 73 s on one H200.", "single points in r²SCAN, HSE06, DD-PBE0, HISS, with the search for lower states, in our DFT code (150 atoms): 4,268 s on 32 vCPUs (Intel Xeon).", "single points in HSE06, with the search for lower states, in our DFT code (150 atoms): 640 s on 32 vCPUs (AMD EPYC)."]}